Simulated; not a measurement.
{"reaction": "NbHCl4 → NbCl4 + H", "what": "Loss of H from tetrachlorohydridoniobium as a radical, in the gas", "about": "Each species is calculated as one uncharged molecule in vacuum, in its lowest form found, whatever its form in a real solid, liquid or vapour. Molecules are chosen to fill series, and some have never been made.", "series": ["Loss of X from NbCl4X as a radical, in the gas", "Loss of H from NbHZ4 as a radical, in the gas"], "method": {"program": "The DFT code, in Gaussian basis sets, with all electrons and scalar relativity (X2C).", "structures": "Shapes, conformers and spins were searched with the learned potential OrbMol-v2. The lowest few of each spin were then relaxed in PBE0-D3(BJ), which also gave the harmonic vibrations. That used x2c-TZVPPall on C and H, and the energies' basis on other atoms.", "energies": "Single points on those structures, each with a search for lower electronic states, in x2c-TZVPPall (quadruple zeta from K on) with added diffuse functions, and with no counterpoise correction. Open shells are unrestricted, and so is a singlet where that lowers it. Each species has the spin that is lowest in ωB97M-V, which is the main method. ωB97M(2) is a double hybrid. Its second-order term can fail badly for a partly filled d shell, above all in the first row.", "CCSD(T)": "On restricted Hartree–Fock orbitals, in x2c-TZVPPall, plus MP2's change on going to x2c-QZVPPall with added diffuse functions. Hf to Hg instead have cc-pwCVTZ-PP and cc-pwCVQZ-PP, with core potentials. The valence is correlated, with any shells just under it, and the rest is frozen. It isn't extrapolated to a complete basis.", "thermal_terms": "An ideal gas at 1 bar, of rigid rotors with PBE0-D3(BJ)'s unscaled harmonic vibrations. The entropy of modes under about 100 cm⁻¹ is damped by Grimme's formula. Only one conformer counts, so entropies and free energies of floppy molecules are rough. All the methods share these terms, and the spin–orbit shift.", "charges_and_bond_orders": "Intrinsic charges and spin populations come from the DFT code's own form of intrinsic atomic orbitals, and bond orders are Wiberg–Mayer indices in similar orbitals.", "spin_orbit_coupling": "Its shift is that of self-consistent two-component PBE0, in a triple-zeta basis with spin–orbit core potentials on heavy atoms. A light degenerate radical has its first-order lowering instead, and a free F, Cl or Br atom has its hydride's shift plus that lowering (an atom's from the DFT code's built-in PBE atom)."}, "check_against_measurements": "This reaction counts as unchecked, as the check had too few cases like it. On 30 measured transition metals' bond enthalpies (nearly all to F, Cl or methyl, and none of them to Zr or Hf), ωB97M-V is off by a mean of 18 kJ/mol (4.8%), and passes the marks that were set beforehand.", "check_of_the_search": "Of 139 random reactions that were searched again, with 2.5 times the effort and other random starts, 0 of 263 species and 2 of 32 saddles came out over 4 kJ/mol lower. The largest fall in a barrier was 41 kJ/mol (13%). The reaction enthalpies moved by a mean of 0.1 kJ/mol (0.04%). That leaves out 1 whose repeat hadn't ended.", "products_less_reactants": {"enthalpy_at_298_K_kJ_per_mol": {"ωB97M-V": 181.3, "PBE0-D3(BJ)": 181.5, "r²SCAN-D4": 196.7, "ωB97M(2)": 189.0, "CCSD(T)": 194.6}, "agreement": "The 5 values agree on its sign. They span 15 kJ/mol, or 8% of ωB97M-V's.", "its_parts_kJ_per_mol": {"ωB97M-V electronic energy": 196.5, "spin–orbit shift": -0.2, "PBE0-D3(BJ) zero-point energy": -21.2, "heating to 298 K": 6.2}, "PBE0-D3(BJ)_entropy_at_298_K_J_per_mol_K": 117, "ωB97M-V_Gibbs_energy_at_1_bar_kJ_per_mol": {"298 K": 146, "500 K": 123, "700 K": 100}, "D3(BJ)_dispersion's_part_of_PBE0's_value_kJ_per_mol": 3.3}, "the_broken_bond_in_PBE0-D3(BJ)": {"ligand": "H", "distances_Å": {"Nb–H": 1.706}, "bond_order": 0.84, "relaxed_force_constant_N_per_m": 216, "ligand's_intrinsic_charge_e": -0.11, "ligand's_Bader_charge_e": -0.27, "electronic_energy_to_part_the_unrelaxed_fragments_kJ_per_mol": 231, "their_relaxation_afterwards_kJ_per_mol": {"the rest": -35, "the ligand": 0}}, "ceilings_on_the_rate": {"method": "A rough ceiling, as no path was searched: the equilibrium constant, times the rate at which the two products would rejoin if every collision of hard spheres 5 Å across did so, and at most kT/h. A barrier to rejoining, a change of spin or the need to line up makes the real rate lower, perhaps by powers of ten. It's the forward rate alone, in the high-pressure limit, so a small molecule at a reactor's pressure can be far slower, and a surface far faster. The rates aren't checked against measurements, and an error of 10 kJ/mol changes one 8-fold at 300 °C. The methods share their entropies, whose error can be tenfold too, and isn't in the spread.", "200 °C": {"log10_of_the_rate_per_s": {"ωB97M-V": -3.4, "PBE0-D3(BJ)": -3.4, "r²SCAN-D4": -5.1, "ωB97M(2)": -4.2, "CCSD(T)": -4.8}, "spread_across_methods_in_powers_of_ten": 1.7, "in_ωB97M-V": {"set_by": "the products' parting", "ΔH_kJ_per_mol": 183, "log10_of_the_prefactor_of_exp(−ΔH/RT)_per_s": 16.9}}, "300 °C": {"log10_of_the_rate_per_s": {"ωB97M-V": 0.1, "PBE0-D3(BJ)": 0.1, "r²SCAN-D4": -1.3, "ωB97M(2)": -0.6, "CCSD(T)": -1.1}, "spread_across_methods_in_powers_of_ten": 1.4, "in_ωB97M-V": {"set_by": "the products' parting", "ΔH_kJ_per_mol": 184, "log10_of_the_prefactor_of_exp(−ΔH/RT)_per_s": 16.9}}, "400 °C": {"log10_of_the_rate_per_s": {"ωB97M-V": 2.5, "PBE0-D3(BJ)": 2.5, "r²SCAN-D4": 1.3, "ωB97M(2)": 1.9, "CCSD(T)": 1.5}, "spread_across_methods_in_powers_of_ten": 1.2, "in_ωB97M-V": {"set_by": "the products' parting", "ΔH_kJ_per_mol": 185, "log10_of_the_prefactor_of_exp(−ΔH/RT)_per_s": 16.9}}}, "species": [{"species": "NbHCl4", "name": "tetrachlorohydridoniobium", "formula": "HCl4Nb", "spin": "singlet", "starts_relaxed": {"by the learned potential": 16, "by DFT, until clearly higher": 3}, "in_PBE0-D3(BJ)": {"bonds_to_the_centre": [{"ligand": "H", "count": 1, "distances_Å": {"Nb–H": 1.706}, "bond_order": 0.84, "relaxed_force_constant_N_per_m": 216, "ligand's_intrinsic_charge_e": -0.11}, {"ligand": "Cl", "count": 2, "distances_Å": {"Nb–Cl": 2.289}, "bond_order": 1.0, "relaxed_force_constant_N_per_m": 240, "ligand's_intrinsic_charge_e": -0.28}, {"ligand": "Cl", "count": 2, "distances_Å": {"Nb–Cl": 2.258}, "bond_order": 1.06, "relaxed_force_constant_N_per_m": 260, "ligand's_intrinsic_charge_e": -0.25}], "angles_degrees": {"Cl–Nb–Cl": [97, 121, 151], "Cl–Nb–H": [76, 120]}, "centre's_charge_e": {"intrinsic": 1.17, "Bader": 2.28}, "dipole_moment_D": 0.32, "highest_filled_level_eV": -8.58, "orbital_gap_eV": 4.79, "zero_point_energy_kJ_per_mol": 34.2, "entropy_at_298_K_J_per_mol_K": 376, "strongest_harmonic_infrared_bands_[cm⁻¹,km/mol]": [[370, 16], [402, 107], [412, 26], [420, 204], [1945, 71]], "atoms_Å": "Nb 0.000 0.000 0.000; H -0.541 0.818 -1.396; Cl -0.233 2.175 0.672; Cl -1.503 -0.894 1.427; Cl 2.214 -0.180 0.404; Cl -0.127 -1.631 -1.600"}}, {"species": "NbCl4", "name": "niobium tetrachloride", "formula": "Cl4Nb", "spin": "doublet", "⟨S²⟩_in_ωB97M-V": 0.753, "starts_relaxed": {"by the learned potential": 16, "by DFT, until clearly higher": 5}, "in_PBE0-D3(BJ)": {"bonds_to_the_centre": [{"ligand": "Cl", "count": 4, "distances_Å": {"Nb–Cl": 2.266}, "bond_order": 1.05, "relaxed_force_constant_N_per_m": 267, "ligand's_intrinsic_charge_e": -0.29}], "angles_degrees": {"Cl–Nb–Cl": [106, 118]}, "centre's_charge_e": {"intrinsic": 1.18, "Bader": 2.12}, "centre's_intrinsic_spin_population": 0.91, "dipole_moment_D": 0.0, "highest_filled_level_eV": -6.36, "orbital_gap_eV": 2.58, "zero_point_energy_kJ_per_mol": 13.0, "entropy_at_298_K_J_per_mol_K": 378, "strongest_harmonic_infrared_bands_[cm⁻¹,km/mol]": [[109, 4], [415, 103], [442, 233]], "atoms_Å": "Nb 0.000 0.000 0.000; Cl 0.593 -2.025 -0.827; Cl -2.192 0.345 0.462; Cl 0.523 1.496 -1.620; Cl 1.076 0.185 1.986"}}, {"species": "H", "name": "hydrogen atom", "formula": "H", "smiles": "[H]", "spin": "doublet", "⟨S²⟩_in_ωB97M-V": 0.75}], "run_times": ["search over shapes, conformers and spins, with the learned potential OrbMol-v2, 2 runs (5 to 6 atoms): 15 to 23 s each on 4 vCPUs (AMD EPYC).", "PBE0-D3(BJ) relaxations and vibrations, in the DFT code, 3 runs (1 to 6 atoms): 4 to 1,064 s each on 4 vCPUs (AMD EPYC, Intel Xeon).", "single points in four functionals, with PBE0's charges and bond orders, in the DFT code, 3 runs (1 to 6 atoms): 7 to 100 s each on 4 vCPUs (AMD EPYC, Intel Xeon).", "PBE0 single points without and with spin–orbit coupling, in the DFT code, 3 runs (1 to 6 atoms): 3 to 57 s each on 4 vCPUs (AMD EPYC).", "CCSD(T) in a triple-zeta basis, and MP2 in a quadruple-zeta one, in the DFT code (6 atoms): 29 s on 16 vCPUs (AMD EPYC).", "CCSD(T) in a triple-zeta basis, and MP2 in a quadruple-zeta one, in the DFT code (5 atoms): 465 s on 8 vCPUs (AMD EPYC).", "CCSD(T) in a triple-zeta basis, and MP2 in a quadruple-zeta one, in the DFT code (1 atoms): 2 s on 4 vCPUs (AMD EPYC).", "PBE0-D3(BJ) single points of the two unrelaxed fragments, in the DFT code (5 atoms): 22 s on 4 vCPUs (AMD EPYC)."]}